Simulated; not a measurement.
{"property": "binding of a point defect to a dislocation", "host": "Si", "host_structure": "diamond-cubic", "dislocation": "30° Shockley partial", "burgers_vector": "1/6⟨112⟩, 2.22 Å long", "line": "⟨110⟩", "glide_plane": "{111}", "form": "glide set, with its core atoms paired along the line", "defect": "interstitial Cu", "series": ["Interstitials at the 30° Shockley partial in Si, by defect", "Interstitial Cu at the dislocations of Si, by dislocation", "Interstitial Cu at the 30° Shockley partial in diamond-cubic elements, by host"], "definition": "The defect's energy in the perfect crystal less that at its best place found at the core, each over the same cell without it, so that a positive value means attraction. The defect is defined by the atoms added and removed, and may take any shape. The main value has the Fermi level at the middle of each method's own gap, and on each side the charge that HSE06 makes stable there, among those found. The cores' own bands keep their filling.", "cell": "A periodic cell of 576 atoms, 15.4 Å long along the line, has two straight dislocations of opposite sign, joined by a ribbon of intrinsic stacking fault. Each lies 18 Å from the nearest other, and the cell was strained to cancel its mean stress, except along the line. One dislocation takes the defect.", "method": "Plane-wave PAW DFT in our DFT code, at 0 K, with no vibrations or spin–orbit coupling. Every run has a cutoff of 330 eV (the middle of its fade, and below the program's default for many elements) and Gaussian smearing of 0.01 eV. r²SCAN relaxed the structures, at its own lattice. The values in HSE06 and a dielectric-dependent r²SCAN hybrid (8.5% exact exchange, which is 1/ε∞ in r²SCAN) are single points on those. Each supercell's energy follows our DFT code's search for lower electronic states, magnetic ones included. The reference is a perfect supercell of 576 atoms with the same length along the line. Forces are under 0.02 eV/Å, at the k-point (¼, ¼, ¼). Charged cells have Kumagai and Oba's correction, with r²SCAN's static permittivity (a mean of 11.7), and the two cells are aligned by the potential at the atoms farthest from the cores. A charge counts only where our own test finds its carriers bound to the defect, and not spread through the cell or along a core. A carrier that only a hybrid's own relaxation would trap is missed.", "search": "At the core the learned potential PET-MAD made 96 relaxations, from unlike hollows and other places and from random leaps. At each charge of the main search another learned potential relaxed 76 starts. In 192 more in all, the interstitial had changed places with a near atom. DFT relaxed 18 structures: the lowest of those, and at other charges its own lowest. The perfect crystal was searched likewise, with 7 in DFT.", "known_errors": "This kind of calculation missed its small check against measurements. In Si, r²SCAN binds neutral O 44% and neutral B 90% more strongly than measured, and neutral Au 53% more weakly, though measurements average over sites. A weaker check of sites, mostly against images of nitride alloys, passed with 9 of 10: in eight cases in GaN, AlN and diamond (four from one experiment) r²SCAN puts the solute on the observed side of the core, as its size alone would, and in GaN it picks the dislocation that gathers more Al, but not the one that gathers more Mg. Binding energies in other hosts, and the charge levels, are unchecked. In 15 repeats, a cell with 1.8 times the atoms changed r²SCAN's binding by 0.025 eV (3%) on average, and by up to 0.08 eV (20%) for a charged dopant in GaAs. In 5, a longer line changed it by 0.016 eV (1%) on average. In 29 random cases, two searches from different seeds, one twice as wide and neither with exchanges of atoms, gave main values within 0.05 eV in 25. For a vacancy and an interstitial in SiC they differed by 0.6 and 0.7 eV (19 and 66%). In 6 cases the energy at some charge differed by over 0.1 eV, so the other charges and the levels are less sure. On 67 bindings in 14 semiconductors, r²SCAN in VASP differed by 0.024 eV (2%) on average, and at most by 0.18 eV (43%), for Cu in InP. That leaves out five in which VASP ended in another spin state, and those in which it gave no value. In 58 tests of r²SCAN, PBEsol and RPBE on small cells, these settings gave forces within 0.5% of those at 600 eV with the default cores.", "charge": {"at_the_core": 1, "in_the_perfect_crystal": 1}, "binding_energy_eV": {"r²SCAN": 0.42, "HSE06": 0.32, "dielectric-dependent r²SCAN hybrid": 0.41}, "agreement": "All find attraction. They span 0.10 eV, or 26% of their mean size.", "by_charge": {"+3": {"r²SCAN at the core": "leaves holes in a band", "r²SCAN in the perfect crystal": "leaves holes in a band"}, "+1": {"r²SCAN at the core": "6 Si at 2.33–2.44 Å, 0.0 μB", "r²SCAN in the perfect crystal": "10 Si at 2.42–2.75 Å, 0.0 μB", "binding_eV": {"r²SCAN": 0.42, "HSE06": 0.32}}, "0": {"r²SCAN at the core": "6 Si at 2.34–2.45 Å, 1.0 μB", "r²SCAN in the perfect crystal": "10 Si at 2.42–2.74 Å, 1.0 μB", "binding_eV": {"r²SCAN": 0.45, "HSE06": 0.38}}, "−1": {"r²SCAN at the core": "5 Si at 2.26–2.64 Å, 0.0 μB", "r²SCAN in the perfect crystal": "10 Si at 2.41–2.75 Å, 0.0 μB", "binding_eV": {"r²SCAN": 0.53, "HSE06": 0.7}}, "−3": {"r²SCAN at the core": "leaves electrons in a band", "r²SCAN in the perfect crystal": "not calculated"}}, "charge_levels": {"about": "Transitions between the charges that count, in eV above the perfect crystal's valence edge, so with no shallow, hydrogen-like ones. HSE06 has only the charges that r²SCAN makes stable in or near its gap, at the core or in the crystal. The core's are given only within the window in which the clean core stays neutral, as judged by the clean array's bands and by opening a bond to trap two carriers.", "r²SCAN": {"crystal's_gap": 0.77, "in_the_perfect_crystal": {"+1/0": 0.66}, "window": [0.14, 0.73], "at_the_core": {"+1/0": 0.63}, "binding_eV_with_the_Fermi_level_at_the_window's_ends": [0.42, 0.45]}, "HSE06": {"crystal's_gap": 1.15, "in_the_perfect_crystal": {"+1/0": 1.05}, "window": [0.16, 1.11], "at_the_core": {"+1/−1": 0.94}, "binding_eV_with_the_Fermi_level_at_the_window's_ends": [0.32, 0.61]}}, "by_place": {"about": "r²SCAN's binding at each unlike place that it relaxed, with the charge +1 there and in the perfect crystal.", "columns": ["x from the core's middle (Å)", "y", "the clean site's volume (% over the crystal's)", "nearest atoms", "binding (eV)"], "rows": [[0.0, -1.2, 3.7, "6 Si at 2.33–2.44 Å", 0.42], [-1.0, 1.6, 1.5, "6 Si at 2.34–2.71 Å", 0.3], [-2.9, -1.8, 2.3, "9 Si at 2.38–2.94 Å", 0.16], [0.1, -1.3, 2.1, "7 Si at 2.35–2.86 Å", 0.11]]}, "structures_in_r²SCAN": {"about": "Of the main states. Atoms are given in Å from the guest, with z along the line, and at the core y normal to {111}. The crystal's nearest neighbours are 2.36 Å apart. An interstitial's clean site is the six nearest atoms of the clean cell. A Löwdin charge depends on its basis, and suits only a comparison of the two places.", "clean_core": {"period_ang": 7.7, "in_7.70_ang_of_line": {"rings_of_3_4_5_or_7_atoms": {"5": 3}, "atoms_without_their_four_usual_neighbours": {}}, "shortest_and_longest_bonds_ang": {"Si–Si": [2.31, 2.46]}, "least_and_greatest_bond_angle_deg": [90, 126]}, "at_the_core": {"ang_from_the_core's_middle": 1.2, "side": "away from the extra half-plane (stretched)", "clean_site's_Voronoi_volume_percent_over_the_crystal's": 3.7, "electron's_potential_energy_at_the_clean_site_over_the_far_atoms'_eV": -0.1, "nearest_atoms": "6 Si at 2.33–2.44 Å", "host_atoms_that_moved_over_0.3_bonds": 0, "Lowdin_charge_e": 0.84, "moment_added_to_the_cell_muB": 0.0, "charge_correction_eV": 0.06, "atoms": ["Cu 0.00 0.00 0.00", "Si 0.04 2.09 1.04", "Si 2.09 1.04 -0.02", "Si 1.86 -1.38 -0.49", "Si -0.56 -2.13 -0.91", "Si -2.07 1.05 0.65", "Si -1.75 -1.37 1.02", "Si -1.72 -1.32 -2.90", "Si -0.50 -2.09 3.00", "Si -3.01 1.82 -1.39", "Si 2.93 -2.17 1.46", "Si -1.86 1.03 -3.31", "Si 0.09 2.00 3.47", "Si 1.78 -1.35 3.36", "Si 3.13 1.81 -2.00", "Si 3.29 1.79 1.87"]}, "in_the_perfect_crystal": {"nearest_atoms": "10 Si at 2.42–2.75 Å", "host_atoms_that_moved_over_0.3_bonds": 0, "Lowdin_charge_e": 0.88, "moment_added_to_the_cell_muB": 0.0, "charge_correction_eV": 0.06, "atoms": ["Cu 0.00 0.00 0.00", "Si -2.29 -0.81 0.00", "Si 1.15 -0.81 1.98", "Si 1.15 -0.81 -1.98", "Si 0.01 2.43 0.00", "Si -2.23 1.58 0.00", "Si -1.11 -1.58 -1.94", "Si -1.12 -1.58 1.94", "Si 1.13 1.58 -1.94", "Si 1.13 1.59 1.94", "Si 2.24 -1.58 0.00"]}}, "run_times": ["r²SCAN relaxation of the host alone in the dipole's cell, with a search for lower electronic states, in our DFT code (576 atoms): 293 s on 32 vCPUs (AMD EPYC).", "a search of a defect's sites and shapes, with the learned potential PET-MAD, 2 runs (576 atoms): 319 to 407 s each on 16 vCPUs (Intel Xeon).", "r²SCAN relaxation of the defect in the dipole's cell, with a search for lower electronic states, in our DFT code, 18 runs (577 atoms): 439 to 2,360 s each on 32 vCPUs (AMD EPYC).", "relaxations with a learned potential, and not DFT, 16 runs (577 atoms): 5 to 29 s each on one shared H100.", "r²SCAN relaxation of the host after the guest has left, in the dipole's cell, with a search for lower electronic states, in our DFT code (576 atoms): 544 s on 32 vCPUs (AMD EPYC).", "HSE06 single point of the defect in the dipole's cell, with a search for lower electronic states, in our DFT code, 5 runs (577 atoms): 55 to 72 s each on one H100.", "HSE06 single point of the host alone in the dipole's cell, with a search for lower electronic states, in our DFT code (576 atoms): 46 s on one H100.", "r²SCAN relaxation of carriers that the clean core traps, in the dipole's cell, with a search for lower electronic states, in our DFT code, 2 runs (576 atoms): 335 to 360 s each on 32 vCPUs (AMD EPYC).", "dielectric-dependent r²SCAN hybrid single point of the defect in the dipole's cell, with a search for lower electronic states, in our DFT code (577 atoms): 66 s on one H100.", "dielectric-dependent r²SCAN hybrid single point of the host alone in the dipole's cell, with a search for lower electronic states, in our DFT code (576 atoms): 57 s on one H200.", "r²SCAN relaxation of the host alone in the perfect supercell, with a search for lower electronic states, in our DFT code (576 atoms): 321 s on 32 vCPUs (AMD EPYC).", "r²SCAN relaxation of the defect in the perfect supercell, with a search for lower electronic states, in our DFT code, 7 runs (577 atoms): 444 to 915 s each on 32 vCPUs (AMD EPYC).", "HSE06 single point of the defect in the perfect supercell, with a search for lower electronic states, in our DFT code, 2 runs (577 atoms): 55 to 62 s each on one H200.", "HSE06 single point of the host alone in the perfect supercell, with a search for lower electronic states, in our DFT code (576 atoms): 47 s on one H100.", "HSE06 single point of the defect in the perfect supercell, with a search for lower electronic states, in our DFT code (577 atoms): 107 s on one H100.", "dielectric-dependent r²SCAN hybrid single point of the defect in the perfect supercell, with a search for lower electronic states, in our DFT code (577 atoms): 69 s on one H200.", "dielectric-dependent r²SCAN hybrid single point of the host alone in the perfect supercell, with a search for lower electronic states, in our DFT code (576 atoms): 56 s on one H200."]}